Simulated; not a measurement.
{"formula": "GeS", "space_group": "Pnma", "property": "phonon-limited carrier mobility", "of": {"carriers": "holes"}, "method": {"name": "Iterated Boltzmann equation with all phonons and electron–phonon matrix elements in PBEsol at the structure given, dipoles and quadrupoles included, on bands that our own script fitted to HSE06's, without spin–orbit coupling", "program": "ABINIT 10.8.3, and our DFT code for HSE06's bands", "known_error": "It leaves out defects, dopants and two-phonon scattering, and in our tests on ten mobilities it gave 0.7 to 3.2 times the measured value, and typically 1.7 times. None of those ten was across layers, where GaSe's electrons got 5 to 6.5 times their measured mobility."}, "notes": ["The conductivity mass is the harmonic mean over three axes.", "Values without an axis are means over directions.", "The acoustic phonons' share is that of the resistivity's mean over directions, on the coarser mesh of wavevectors.", "The remaining notes are on the crystal's structure and ground state.", "The gap in r²SCAN+rVV10 is typically 20 to 30% too narrow, by our tests."], "caution": "Some of these results are doubtful; see the notes after them.", "values": {"drift_mobility_300K_cm2_per_V_s": 16, "drift_mobility_by_axis_300K_cm2_per_V_s": {"a": 26, "b": 11, "c": 9.5}, "weighted_mobility_300K_cm2_per_V_s": 20, "diffusion_coefficient_300K_cm2_per_s": 0.41, "momentum_relaxation_time_300K_fs": 8.8, "acoustic_branches_share_of_resistance_to_nearest_5_percent": 40, "conductivity_mass_300K_in_electron_masses": 0.99, "conductivity_mass_by_axis_300K_in_electron_masses": {"a": 0.58, "b": 1.7, "c": 1.3}, "density_of_states_mass_of_all_valleys_300K_in_electron_masses": 1.2, "effective_density_of_states_300K_1e19_per_cm3": 3.1, "modelled_seebeck_coefficient_at_1e18_per_cm3_300K_microvolt_per_K": 470, "modelled_highest_power_factor_300K_microwatt_per_cm_K2": 2.5, "electronic_permittivity": 10.8, "static_permittivity": 18.7, "highest_phonon_energy_meV": 41}, "structure": {"cell": {"a": 10.574, "b": 3.604, "c": 4.424}, "sites": [["Ge", "4c", 0.1244, 0.25, 0.1302], ["S", "4c", 0.3476, 0.25, 0.9902]], "relaxed_in": "r²SCAN+rVV10", "starting_structure": "a measured one from the Crystallography Open Database"}, "measured": ["The measured static permittivity is 25.1, along c, on a bulk crystal (quoted by Jadczak et al., The Journal of Physical Chemistry Letters, 2023). In this crystal's measurements the axes have been renamed where needed, so that a, b and c should be those of about 10.47, 3.64 and 4.30 Å. The papers and the calculated cell may name them otherwise.", "The measured electronic permittivity is 14.8, along c, on a bulk crystal (quoted by Jadczak et al., The Journal of Physical Chemistry Letters, 2023). In this crystal's measurements the axes have been renamed where needed, so that a, b and c should be those of about 10.47, 3.64 and 4.30 Å. The papers and the calculated cell may name them otherwise.", "A static permittivity can change greatly with temperature where a phonon is soft."], "ground_state": {"method": "r²SCAN+rVV10", "program": "our DFT code", "energy_above_hull_meV_per_atom": 20, "magnetic_order": "none"}, "notes_on_the_results": {"notes": ["The holes lie in one valley at Γ. The band's next maximum is 0.16 eV further from the gap, in four valleys near k = (0, 0.04, 0.3) in the cell's reciprocal vectors. The valleys' places and number are PBEsol's.", "The permittivities are PBEsol's, with its gap widened by 0.66 eV, as much as HSE06 widens it between PBEsol's edges. 1/ε∞ − 1/ε₀, together with the polar phonons' energy, sets how strongly those of long wavelength scatter. At shorter wavelengths the scattering keeps more of PBEsol's own screening.", "The Seebeck coefficient and the power factor are from a model with these carriers alone, in which the conductivity is a power of the energy, fitted to the Boltzmann equation's solution. The power factor is the highest within the doping that the model covers, at about 4 × 10¹⁹ per cm³. The model leaves out scattering by dopants, screening by their carriers, and phonon drag. In our tests on 19 samples of seven crystals, within the doping that it covers, it gave 0.3 to 1.4 times the measured Seebeck coefficients, and typically 0.8 times. It gave 1.2 to 6 times four measured power factors.", "With PBEsol's own bands (conductivity mass 1.1 mₑ) and electronic permittivity (12.6), the mobility would be about 0.72 times as high. With a third as many wavevectors for the carriers, the mobility is 12% higher, so a finer mesh would probably lower it further. That is for the mean. The coarser mesh gives 29 along a, 13 along b and 11 along c.", "The phonon that bends the layers is hard to interpolate, and its speed wasn't corrected, so the scattering by it may be wrong."]}, "run_times": {"this_property": ["ABINIT, PBEsol search for band valleys with its ground state (8 atoms): 4.1 min on 32 vCPUs (Intel Xeon).", "ABINIT, PBEsol DFPT electron–phonon coupling with its ground state and iterative Boltzmann mobilities (8 atoms, 40-point q-mesh, k-meshes up to 20×32×32 near the band edge): 49 min on 60 vCPUs (Intel Xeon)."]}}